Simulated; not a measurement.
{"property": "capture of carriers at a defect's level", "host": "4H-SiC", "formula": "SiC", "space_group": "P6_3mc", "defect": "F on a site of C next to vanadium (V, which isn't a vacancy) on a site of Si", "symbol": "F_C–V_Si", "level": "(+3/+2)", "lies_on": "the hexagonal site of C and the quasi-cubic site of Si", "method": "Every value is calculated by DFT, and not measured, in our plane-wave PAW DFT code. Each is under its method's name: the screened hybrid HSE06; DD-r²SCAN, which is r²SCAN with a share of 1/ε∞ = 0.151 of unscreened exact exchange; the middle-range hybrid HISS; or plain r²SCAN, whose gap is too narrow. The cell has 160 sites, on r²SCAN's lattice, with a shifted 2×2×2 k-mesh and smooth cutoffs centred on 510 eV (HSE06 and HISS) and 570 eV (DD-r²SCAN and r²SCAN). Each charge's start came from a search of many sites, shapes and spins in r²SCAN and HSE06, on an earlier build. HSE06 relaxed those starts. To find two states that a downhill path joins, one charge's structure is then given the other charge and relaxed. Each method relaxed both states at those spins, and followed each along the line through the minima, with closed shells kept unpolarised. Lower electronic states were searched for at both minima's structures, and not at the other points. The points take a looser SCF tolerance than the default, which moved a test's energy by under 0.2 meV. Where the carrier leaves its orbital on the defect, the difference of the two curves is extended as a straight line. Levels have Kumagai and Oba's correction (Phys. Rev. B 89, 195205), and count from that method's own band edges. The ions beyond the cell are added, as a second vibration that a point charge displaces, to the relaxation energies, Huang–Rhys factors, light, barriers and cross-sections. Cross-sections follow Alkauskas, Yan and Van de Walle (Phys. Rev. B 90, 075202), on each method's anharmonic curves. All take HSE06's electron–phonon coupling with the bands within 26 meV of the edge, uncorrected for the cell's charge, and a point charge's Sommerfeld factor at HSE06's harmonic mean mass. That analysis is by our own code. There is no spin–orbit coupling, dispersion term, vibrational entropy or narrowing of the gap by vibrations.", "lab_check": {"result": "This kind missed most of the marks that were set before it was compared with measurements. Only its levels passed. The figures are HSE06's, mostly for Si, Ge and GaN, and no gate oxide or silicon nitride was checked.", "levels": "Passed in HSE06 and DD-r²SCAN, and missed in the other two. 55 of 57 were found, and missed by 0.13 eV on average (10% of the gap), and by up to 0.67. DD-r²SCAN's missed by 0.13, HISS's by 0.18 and r²SCAN's by 0.28. Differences within a host missed by 0.14 eV, which is 90% of their mean size, though those over 0.2 eV had the right sign in 93% of pairs. The only three in oxides (Ga₂O₃ and ZnO) were all about 0.4 eV too shallow (34 to 71% of their depth). HSE06's gaps of GaN and AlN are 8% too narrow, and the other hybrids' 5 to 16% too wide. Oxides' gaps may be further off.", "relaxation_energies": "Missed. 20 were too large by 0.17 eV on average (53% of the measured mean), as an offset and not a factor, and the other hybrids' were larger still. In GaN about 0.07 eV of that comes from how the measured ones are defined. Changes within a host were good to 28%, and those over 0.1 eV had the right sign in 96% of pairs. Ten phonon energies were 37% too low, largely as they leave out the ions beyond the cell.", "light": "Missed. All 16 energies were too low, by 0.45 eV on average (17%; DD-r²SCAN's missed by 12% and HISS's by 11%) and by up to 1.3 in ZnO, though changes over 0.2 eV within a host all had the right sign. Ten widths in GaN were within 11% on average, but their order was unreliable.", "cross_sections": "Missed badly. 30 of 44 got a value. The 16 that release under three times their relaxation energy were off by a median factor of 10, and by up to 10⁵. The other 14 were off by a median factor of about 6,000, and by up to 10¹⁰ or more, nearly all too low, as were all 7 at attractive centres.", "barriers": "Missed. The cross-sections' own had a value for only 11, which missed by 0.02 eV on average, or as much as their size. Of the 16 classical barriers on the curves, 8 were under 0.1 eV, and the rest were 0.12 to 2.3 eV. So a high barrier or a small cross-section here doesn't show that the real capture is slow."}, "known_error": "A random sample, of 69 levels of 25 defects, was repeated in HSE06 in a cell about twice as large, at one k-point. In gaps over 2 eV the levels moved by 0.3% of the gap on average, the relaxation energies by 1.5% of their mean and the barriers by 5% of theirs. In narrower gaps those were 1.3%, 7% and 27%, the last mostly in a few cases. Cross-sections typically moved under twofold, but at worst by over 10⁵ (in Ge). By the later, fuller set of those repeats, about one in nine distances between the minima, and one in seven Huang–Rhys factors, moved by 10% or more. Searching 26 crossings in all coordinates changed their barriers by about 20% of their mean, and lowered 5 by over 0.1 eV. In a small cell, VASP's HSE06 repeated 172 sums of the two relaxation energies to 0.3% of their mean in the wider gaps, and to 0.5% in the narrower. In one more it ended in another electronic state, and was 55% higher. A barrier that rests on an extended curve is rough. Searching 61 defects again, with three times the random moves, found a lower state at 7 of their 183 stable charges (4%).", "definitions": "Q is the mass-weighted distance along the straight line from the higher charge's minimum (x = 0) to the lower's (x = 1). A charge's relaxation energy is its energy at the other's structure above its own minimum. Its phonon energy is from the cell's curvature along Q about that minimum, and its Huang–Rhys factor counts the phonons in its relaxation. A barrier on the curves is the least classical energy at which the two states meet, with the carrier at its band's edge. Tunnelling or a crossing off the line can make a real activation energy far lower, and a repulsive centre's field adds to it. Marcus's is (released − λ)²/4λ, for the mean relaxation energy λ, where the two are within twofold. A capture is inverted if it releases more than the final charge's relaxation energy. Light's energies are vertical ones, between the level and that band's edge. They're given where they lie in the gap and both charges keep the carrier on the defect, and don't show that it glows. A width is at half height, for a Gaussian. It takes one vibration along the line for all those in the cell, and so is narrower than they would give wherever soft and stiff ones both take part. A cross-section is for direct capture by many phonons alone, into one final structure, and is the coefficient over √(3kT/m), with the density-of-states mass. It leaves out capture through excited or hydrogen-like states, other vibrations, Auger capture and light, so a real one can be far larger. The carrier is taken to be in its band, though many oxides trap holes by themselves. A host's atom between the sites, with an empty site beside it, has sometimes just swung aside by about 1 Å, with its bonds whole. A small v is a vacancy.", "notes_with_values_in_HSE06_unless_they_name_another_method": ["Some of these results are doubtful; see the notes after them."], "band_gap_eV": {"HSE06": 3.14, "DD-r²SCAN": 3.5, "HISS": 3.68, "r²SCAN": 2.61}, "level_above_valence_band_eV": {"HSE06": 0.2, "DD-r²SCAN": 0.27, "HISS": 0.16, "r²SCAN": 0.05}, "distance_between_the_minima_u½Å": {"HSE06": 0.96, "DD-r²SCAN": 0.99, "HISS": 0.96, "r²SCAN": 0.95}, "longest_move_of_an_atom_Å": {"HSE06": 0.09, "DD-r²SCAN": 0.09, "HISS": 0.09, "r²SCAN": 0.09}, "part_of_each_relaxation_energy_from_ions_beyond_the_cell_eV": 0.09, "states": [{"charge": 3, "net_spin_μB": 1, "structure_in_HSE06": "One F lies on a 4-fold site of C, with 3 Si at 1.90 to 2.39 Å and 1 V at 2.01 Å. One V lies on a 4-fold site of Si, with 3 C at 1.90 to 2.01 Å and 1 F at 2.01 Å. Those two atoms are 2.01 Å apart.", "relaxation_energy_eV": {"HSE06": 0.44, "DD-r²SCAN": 0.45, "HISS": 0.48, "r²SCAN": 0.39}, "phonon_energy_meV": {"HSE06": 58, "DD-r²SCAN": 56, "HISS": 61, "r²SCAN": 55}, "Huang_Rhys_factor": {"HSE06": 6.8, "DD-r²SCAN": 7.0, "HISS": 7.2, "r²SCAN": 6.3}}, {"charge": 2, "net_spin_μB": 2, "structure_in_HSE06": "One F lies on a 4-fold site of C, with 3 Si at 1.87 to 2.35 Å and 1 V at 2.06 Å. One V lies on a 4-fold site of Si, with 3 C at 1.99 to 2.02 Å and 1 F at 2.06 Å. Those two atoms are 2.06 Å apart.", "relaxation_energy_eV": {"HSE06": 0.46, "DD-r²SCAN": 0.47, "HISS": 0.51, "r²SCAN": 0.41}, "phonon_energy_meV": {"HSE06": 57, "DD-r²SCAN": 56, "HISS": 61, "r²SCAN": 54}, "Huang_Rhys_factor": {"HSE06": 7.2, "DD-r²SCAN": 7.5, "HISS": 7.7, "r²SCAN": 6.6}}], "electron_capture": {"reaction": "F_C–V_Si(+3) + e⁻ → F_C–V_Si(+2)", "centre": "attractive", "energy_released_eV": {"HSE06": 2.94, "DD-r²SCAN": 3.23, "HISS": 3.52, "r²SCAN": 2.55}, "barrier_rests_on_an_extended_curve_in": "HSE06, DD-r²SCAN and r²SCAN", "barrier_on_the_curves_eV": {"HSE06": "over 2.5", "DD-r²SCAN": "over 2.5", "HISS": "over 2.5", "r²SCAN": "over 2.5"}, "Marcus's_barrier_eV": {"HSE06": "over 2.5", "DD-r²SCAN": "over 2.5", "HISS": "over 2.5", "r²SCAN": "over 2.5"}, "emitted_light_eV": {"HSE06": 2.48, "DD-r²SCAN": 2.77, "HISS": 3.01, "r²SCAN": 2.15}, "its_width_at_0_K_eV": {"HSE06": 0.43, "DD-r²SCAN": 0.43, "HISS": 0.46, "r²SCAN": 0.4}, "doubts_on_the_cross_section": "In HSE06 the capture releases over three times its relaxation energy, where one vibration gives far too little, and other routes usually take over. An attractive centre often captures much faster through its hydrogen-like states.", "direct_multiphonon_cross_section_at_300_K_cm²": {"HSE06": "under 1e-24", "DD-r²SCAN": "under 1e-24", "HISS": "under 1e-24", "r²SCAN": "under 1e-24"}, "in_HSE06": {"coupling_eV_per_u½Å": 0.042, "coupling_taken_at": "F_C–V_Si(+2)", "Sommerfeld_factor_at_300_K": 28.0}}, "hole_capture": {"reaction": "F_C–V_Si(+2) + h⁺ → F_C–V_Si(+3)", "centre": "repulsive", "energy_released_eV": {"HSE06": 0.2, "DD-r²SCAN": 0.27, "HISS": 0.16, "r²SCAN": 0.05}, "barrier_on_the_curves_eV": {"HSE06": 0.04, "DD-r²SCAN": 0.02, "HISS": 0.06, "r²SCAN": 0.08}, "Marcus's_barrier_eV": {"HSE06": 0.04, "DD-r²SCAN": 0.02, "HISS": 0.06, "r²SCAN": 0.08}, "absorbed_light_that_frees_the_carrier_eV": {"HSE06": 0.66, "DD-r²SCAN": 0.74, "HISS": 0.67, "r²SCAN": 0.46}, "doubts_on_the_cross_section": "With the coupling at F_C–V_Si(+2) instead, HSE06 gives 1.4e-20 cm². A point charge overstates the repulsion of so heavy or weakly screened a carrier.", "direct_multiphonon_cross_section_at_300_K_cm²": {"HSE06": 8.6e-22, "DD-r²SCAN": 1.8e-21, "HISS": 3.9e-22, "r²SCAN": 1.6e-22}, "its_range_among_the_hybrids_in_decades": 0.7, "in_HSE06": {"coupling_eV_per_u½Å": 0.0067, "coupling_taken_at": "F_C–V_Si(+3)", "Sommerfeld_factor_at_300_K": 2.2e-05, "coefficient_at_300_K_cm³_per_s": 7.9e-15, "cross_section_cm²": {"150 K": 3.3e-23, "450 K": 3.9e-21}, "its_activation_energy_near_300_K_eV": 0.11}}, "agreement_between_methods": {"the_level_lies": {"in the gap's lower half": "HSE06, DD-r²SCAN, HISS and r²SCAN"}, "the_lower_barrier_on_the_curves_is": {"the hole's": "HSE06, DD-r²SCAN, HISS and r²SCAN"}, "the_electron's_capture_is": {"inverted": "HSE06, DD-r²SCAN, HISS and r²SCAN"}, "the_hole's_capture_is": {"not inverted": "HSE06, DD-r²SCAN, HISS and r²SCAN"}, "range_of_λ_among_the_hybrids_as_percent_of_its_mean": 10}, "atoms_in_HSE06": {"orbital_that_takes_the_carrier": "By Löwdin's projections at x = 0.5 and one k-point, which can make like atoms differ, it has 81% on V1 (mostly d), and 1% on the half of the atoms that is furthest from the defect.", "bonds_and_near_distances_that_change_most_Å_from_+3_to_+2": ["C1–V1 1.901 → 1.995", "C2–V1 1.905 → 1.990", "Si4–C2 1.903 → 1.852", "F1–V1 2.009 → 2.059", "Si5–C1 1.899 → 1.852", "Si6–C1 1.896 → 1.858"], "columns": "atom | place at x = 0, in Å from the defect's middle | move to x = 1, in Å | moments at x = 0 and 1, in μB | Bader charges likewise", "nearest_atoms": ["F1 | -0.09 0.98 -0.20 | 0.01 0.07 -0.03 | 0.02 0.04 | -0.90 -0.92", "V1 | 0.09 -0.98 0.20 | 0.01 0.04 0.07 | 0.99 1.81 | 1.70 1.55", "Si1 | -1.65 1.85 0.43 | 0.01 -0.01 -0.01 | 0.00 0.01 | 2.91 2.92", "C1 | -1.51 -1.87 -0.30 | -0.03 -0.02 -0.03 | -0.02 0.01 | -2.45 -2.63", "C2 | 1.70 -1.87 -0.29 | 0.04 -0.02 -0.04 | -0.03 0.00 | -2.47 -2.64", "C3 | 0.10 -0.95 2.21 | 0.00 0.01 0.09 | 0.00 0.01 | -2.52 -2.64", "Si2 | 1.94 1.92 0.47 | -0.01 -0.01 -0.01 | 0.00 0.01 | 2.80 2.81", "Si3 | 0.09 0.86 -2.58 | 0.00 -0.01 0.01 | 0.00 0.01 | 2.79 2.79", "Si4 | 1.67 -1.85 -2.19 | 0.01 -0.01 0.01 | 0.00 0.01 | 2.86 2.87", "Si5 | -1.49 -1.85 -2.20 | -0.01 0.00 0.02 | 0.00 0.01 | 2.86 2.87", "Si6 | -1.45 -3.65 0.35 | -0.01 0.03 -0.02 | 0.00 0.01 | 2.87 2.87"]}, "curves_in_HSE06": {"columns": "x | Q in u½Å | the cell's energy in eV above its own minimum, of F_C–V_Si(+3) | of F_C–V_Si(+2). Brackets mark a point that the curve leaves out, as one charge's electrons are changing their state there or before it, and a dash one that wasn't obtained.", "points": ["-2.52 | -2.42 | 2.603 | –", "-1.87 | -1.80 | 1.406 | (2.928)", "-1.24 | -1.19 | 0.609 | 1.923", "-0.62 | -0.59 | 0.147 | 0.988", "0.00 | 0.00 | 0.000 | 0.373", "0.25 | 0.24 | 0.023 | 0.208", "0.50 | 0.48 | 0.091 | 0.092", "0.75 | 0.72 | 0.203 | 0.023", "1.00 | 0.96 | 0.354 | 0.000", "1.62 | 1.55 | (0.872) | 0.136", "2.30 | 2.21 | – | 0.592", "3.01 | 2.90 | – | 1.391", "3.78 | 3.63 | – | 2.591"]}, "host_crystal": {"primitive_cell_Å": ["3.0779 0.0000 0.0000", "-1.5390 2.6655 0.0000", "0.0000 0.0000 10.0772"], "supercell_matrix": [[0, 4, 0], [2, -1, -1], [-5, -2, 0]], "nearest_image_Å": 12.3, "means_over_directions_in_r²SCAN": {"optical_permittivity": 6.64, "static_permittivity": 10.0, "mean_longitudinal_optical_phonon_meV": 121}, "masses_of_one_band_and_valley_in_HSE06": {"electron": {"density_of_states": 0.35, "harmonic_mean": 0.34}, "hole": {"density_of_states": 1.6, "harmonic_mean": 0.68}}}, "notes_on_the_results": {"notes_with_values_in_HSE06_unless_they_name_another_method": ["This F_C–V_Si(+3) lies 0.11 eV above the lowest that was found at that charge, which lies on the quasi-cubic site of C and the quasi-cubic site of Si. The level between the two charges' lowest states, which needs a change of site, is at 0.31 eV from the valence band's edge."]}, "run_times": ["HSE06 relaxation and search for lower electronic states in our DFT code, 4 runs (160 atoms): 38 to 49 s each on one H100.", "HSE06 in our DFT code: both charges' relaxations, the points of both curves, and the searches for lower electronic states (160 atoms): 340 s on one H100.", "HSE06 relaxation of the perfect supercell, and band edges in the primitive cell, in our DFT code (160 atoms): 17 s on one H200.", "HSE06 electron–phonon couplings with the band edges in our DFT code (160 atoms): 229 s on one H100.", "DD-r²SCAN in our DFT code: both charges' relaxations, the points of both curves, and the searches for lower electronic states (160 atoms): 526 s on one H100.", "DD-r²SCAN relaxation of the perfect supercell, and band edges in the primitive cell, in our DFT code (160 atoms): 17 s on one H200.", "HISS in our DFT code: both charges' relaxations, the points of both curves, and the searches for lower electronic states (160 atoms): 398 s on one H100.", "HISS relaxation of the perfect supercell, and band edges in the primitive cell, in our DFT code (160 atoms): 24 s on one H200.", "r²SCAN in our DFT code: both charges' relaxations, the points of both curves, and the searches for lower electronic states (160 atoms): 2,438 s on 32 vCPUs (AMD EPYC 9755).", "r²SCAN relaxation of the perfect supercell, and band edges in the primitive cell, in our DFT code (160 atoms): 28 s on 32 vCPUs (AMD EPYC)."]}